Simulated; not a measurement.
{"formula": "Pd2PtZn4", "space_group": "Cmmm", "property": "optical response and colour of a metal", "method": {"name": "r²SCAN", "program": "dft", "known_error": "In our tests on 21 metals, its reflectance near 633 nm missed the measured one by 4 percentage points in the median, but by 19 to 28 in copper, TiN and AuAl₂, and in an earlier test by 38 in VN."}, "notes": ["The spectrum is that of independent particles, without local fields or spin–orbit coupling. The free electrons' damping isn't calculated, but taken as 0.1 eV. The transitions between bands are smeared by 0.1 eV, and their lifetimes, which would smooth peaks and dips, are left out.", "A reflectance is a flat surface's at normal incidence, and the colour is that of its mirror reflection in daylight. They and ε are means over polarisations. The film is free-standing and has that mean ε, and the sunlight is AM1.5G. The sphere is far smaller than the wavelength, and a value for a range is a mean over photon energy.", "The lowest plasmon is taken as the first energy at which ε₁ rises through zero with an ε₂ under 2, or under 5 if that zero is sharp. The strongest peak of energy loss can lie far higher. Over 8 eV ε₁ often grazes zero, so the plasmon can be many eV wide, and another zero could have counted. Its energy hasn't been tested against measurement."], "structure": {"cell": {"a": 5.877, "b": 8.532, "c": 4.267}, "sites": [["Pd", "4i", 0, 0.2622, 0], ["Pt", "2c", 0.5, 0, 0.5], ["Zn", "4f", 0.25, 0.25, 0.5], ["Zn", "4g", 0.2243, 0, 0]], "relaxed_in": "r²SCAN", "starting_structure": "a calculated one from the Alexandria database"}, "values": {"unscreened_plasma_energy_of_free_electrons_eV": 5.31, "least_unscreened_plasma_energy_over_polarisations_eV": 4.18, "polarisation_of_plasmon_and_onset": "along b", "lowest_plasmon_eV": 12.04, "interband_onset_eV": null, "reflectance_percent": {"450 nm": 53, "550 nm": 59, "633 nm": 69, "650 nm": 70}, "permittivity_at_633_nm": {"ε1": -11, "ε2": 12}, "interband_ε2": {"0.5 eV": 56, "0.75 eV": 52, "1 eV": 55, "1.25 eV": 33, "1.5 eV": 21, "2 eV": 11, "3 eV": 8.2, "5 eV": 5.5}, "plasmonic_quality_−ε1/ε2_at_633_nm": 0.93, "colour_CIELAB": {"L*": 82, "a*": 4, "b*": 6, "C*": 7}, "sunlight_absorbed_by_an_opaque_piece_percent": 31, "daylight_through_a_10_nm_film_percent": 35, "width_of_hyperbolic_range_eV": 0.0, "absorption_of_a_small_sphere_in_water_um2_per_um3": {"400 to 700 nm": 24, "700 to 1350 nm": 3.3}, "mean_interband_ε2_from_800_to_2500_nm": 43}, "ground_state": {"method": "r²SCAN", "program": "dft", "energy_above_hull_meV_per_atom": 55, "magnetic_order": "none"}, "notes_on_the_results": {"notes": ["The free electrons' plasma energy is 5.31 eV (4.2 along a, 5.9 along b and 5.7 along c). The plasmon is given for light polarised along b, where the crystal conducts best. That polarisation's ε₁ first rises through zero at 6.77 eV, but with an ε₂ of 3.5 that is too damped to count as a plasmon. With such a loss a zero counts only if its width is under a fifth of its energy, and this one's width is more than that energy. The lowest zero that is sharp, or has little loss, is the plasmon at 12.04 eV.", "For light polarised along b, the ε₂ of the transitions between bands is already over 1 at 0.3 eV, the lowest energy that is looked at, so no onset is given. A clear window, in which it stays under 1 just above the plasmon, is looked for only where the plasmon lies under 5 eV.", "At 633 nm, depending on the polarisation, it reflects 68% along a, 68% along b and 71% along c, a contrast of 3 points.", "The absorption of a small sphere of it in water has no strong, clear peak between 0.5 and 5 eV, but rises to 72 μm² per μm³ by 5 eV. The sphere's plasmon needs ε₁ near −3.5 and a small ε₂.", "From 4.81 eV to 5.54 eV, ε₁ is negative for one polarisation and positive for another, and that is the widest of several such stretches. But to count as hyperbolic it has to be larger in size than ε₂ in both, and no such range is 0.05 eV wide. Within that stretch it comes nearest at 5.24 eV, where ε is −0.72 + 5.6i along a, −0.99 + 5.4i along b and 0.84 + 5.3i along c."]}, "run_times": {"this_property": ["r²SCAN single point with independent-particle optics (7 atoms, 576 k-points, 288-point k-mesh for the optics, 101 bands, k·p interpolation between the k-points): 82 s on 4 vCPUs (AMD EPYC)."]}}